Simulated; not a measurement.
{"formula": "WPd5Ag2", "space_group": "I4/mmm", "property": "optical response and colour of a metal", "method": {"name": "r²SCAN", "program": "dft", "known_error": "In our tests on 21 metals, its reflectance near 633 nm missed the measured one by 4 percentage points in the median, but by 19 to 28 in copper, TiN and AuAl₂, and in an earlier test by 38 in VN."}, "notes": ["The spectrum is that of independent particles, without local fields or spin–orbit coupling. The free electrons' damping isn't calculated, but taken as 0.1 eV. The transitions between bands are smeared by 0.1 eV, and their lifetimes, which would smooth peaks and dips, are left out.", "A reflectance is a flat surface's at normal incidence, and the colour is that of its mirror reflection in daylight. They and ε are means over polarisations. The film is free-standing and has that mean ε, and the sunlight is AM1.5G. The sphere is far smaller than the wavelength, and a value for a range is a mean over photon energy.", "r²SCAN puts the filled d bands of Ag too high, so any transitions from them begin too low, in a true metal by some tenths of an eV.", "The lowest plasmon is taken as the first energy at which ε₁ rises through zero with an ε₂ under 2, or under 5 if that zero is sharp. The strongest peak of energy loss can lie far higher. Over 8 eV ε₁ often grazes zero, so the plasmon can be many eV wide, and another zero could have counted. Its energy hasn't been tested against measurement."], "structure": {"cell": {"a": 3.965, "c": 15.748}, "sites": [["W", "2a", 0, 0, 0], ["Pd", "2b", 0, 0, 0.5], ["Pd", "8g", 0, 0.5, 0.1166], ["Ag", "4e", 0, 0, 0.2534]], "relaxed_in": "r²SCAN", "starting_structure": "a calculated one from the Alexandria database"}, "values": {"unscreened_plasma_energy_of_free_electrons_eV": 3.49, "least_unscreened_plasma_energy_over_polarisations_eV": 2.66, "polarisation_of_plasmon_and_onset": "across c", "lowest_plasmon_eV": 21.98, "interband_onset_eV": null, "reflectance_percent": {"450 nm": 62, "550 nm": 65, "633 nm": 65, "650 nm": 66}, "permittivity_at_633_nm": {"ε1": -5.2, "ε2": 37}, "interband_ε2": {"0.5 eV": 61, "0.75 eV": 25, "1 eV": 38, "1.25 eV": 44, "1.5 eV": 43, "2 eV": 36, "3 eV": 19, "5 eV": 5.6}, "plasmonic_quality_−ε1/ε2_at_633_nm": 0.14, "colour_CIELAB": {"L*": 85, "a*": -2, "b*": 1, "C*": 2}, "sunlight_absorbed_by_an_opaque_piece_percent": 36, "daylight_through_a_10_nm_film_percent": 12, "width_of_hyperbolic_range_eV": 0.0, "absorption_of_a_small_sphere_in_water_um2_per_um3": {"400 to 700 nm": 10, "700 to 1350 nm": 2.8}, "mean_interband_ε2_from_800_to_2500_nm": 39}, "ground_state": {"method": "r²SCAN", "program": "dft", "energy_above_hull_meV_per_atom": 46, "magnetic_order": "none"}, "notes_on_the_results": {"notes": ["The free electrons' plasma energy is 3.49 eV (3.8 across c and 2.7 along c). The plasmon is given for light polarised across c, where the crystal conducts best. That polarisation's ε₁ first rises through zero at 0.77 eV, but with an ε₂ of 31 that is too damped to count as a plasmon. The lowest zero that is sharp, or has little loss, is the plasmon at 21.98 eV.", "Up to 8 eV, the mean ε₂ of the transitions between bands has a local peak of 47 at 1.6 eV. For light polarised across c, the ε₂ of the transitions between bands is already over 1 at 0.3 eV, the lowest energy that is looked at, so no onset is given. A clear window, in which it stays under 1 just above the plasmon, is looked for only where the plasmon lies under 5 eV.", "The absorption of a small sphere of it in water has no strong, clear peak between 0.5 and 5 eV, but rises to 94 μm² per μm³ by 5 eV. The sphere's plasmon needs ε₁ near −3.5 and a small ε₂.", "From 0.60 eV to 0.76 eV, ε₁ is negative for one polarisation and positive for another, and that is the widest of several such stretches. But to count as hyperbolic it has to be larger in size than ε₂ in both, and no such range is 0.05 eV wide. Within that stretch it comes nearest at 0.68 eV, where ε is −17 + 36i across c and 11 + 25i along c."]}, "run_times": {"this_property": ["r²SCAN single point with independent-particle optics (8 atoms, 512 k-points, 141 bands, k·p interpolation between the k-points): 85 s on 4 vCPUs (AMD EPYC)."]}}